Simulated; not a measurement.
{"formula": "Li2V2O3(PO4)2", "space_group": "P2_12_12", "property": "refractive index and optical absorption", "method": {"name": "r²SCAN by independent particles, moved to HSE06's gap, without excitons, local fields, phonons or spin–orbit coupling", "program": "dft", "known_error": "In our tests on 54 crystals with direct gaps over 1.2 eV, it missed the refractive index measured below the gap by 3% on average, while Abbe numbers were about a quarter too high, and absorption near the edge was often only half the measured."}, "notes": ["The onsets share the error of HSE06's gap. In our tests on 25 oxides of early transition metals to which it gave 2 to 4 eV, HSE06 missed the measured gap, mostly an edge of absorption, by 0.4 eV on average, and was usually too wide.", "Coordinates of k are in the reciprocal axes of the conventional cell.", "The remaining notes are on the crystal's structure and ground state.", "In our tests on thirteen oxides of pentavalent V, the gap in r²SCAN was from 13% narrower than the measured one to 30% wider, and more often wider."], "values": {"refractive_index_at_long_wavelengths": 1.87, "electronic_permittivity": 3.5, "refractive_index_at_589_nm": 1.95, "refractive_index_at_589_nm_by_polarisation": {"along a": 2.02, "along b": 1.97, "along c": 1.86}, "birefringence_at_long_wavelengths": 0.103, "birefringence_at_589_nm": 0.161, "abbe_number": 13, "onset_of_direct_absorption_at_1_per_μm_eV": 3.35, "onset_above_band_gap_eV": 0.03, "onset_of_direct_absorption_at_10_per_μm_eV": 3.48, "direct_absorption_at_589_nm_per_μm": 0, "efficiency_of_an_ideal_solar_cell_0.5_μm_thick_by_direct_absorption_percent": 2.0}, "structure": {"cell": {"a": 7.829, "b": 10.594, "c": 5.285}, "sites": [["Li", "4c", 0.1092, 0.1229, 0.0501], ["V", "4c", 0.1979, 0.9524, 0.478], ["P", "4c", 0.0527, 0.6862, 0.6751], ["O", "2a", 0, 0, 0.3064], ["O", "4c", 0.0079, 0.2627, 0.9202], ["O", "4c", 0.0849, 0.3875, 0.5244], ["O", "4c", 0.1115, 0.791, 0.4876], ["O", "4c", 0.179, 0.0052, 0.7563], ["O", "4c", 0.2077, 0.5959, 0.71]], "relaxed_in": "r²SCAN", "starting_structure": "a calculated one from the Alexandria database"}, "ground_state": {"method": "r²SCAN", "program": "dft", "energy_above_hull_meV_per_atom": 40, "magnetic_order": "none"}, "notes_on_the_results": {"notes": ["Every transition is moved up by 1.23 eV, which makes the least direct gap 3.33 eV, as in HSE06. That is also its band gap, to within 0.02 eV.", "The transition across r²SCAN's least direct gap, at the zone-boundary point k = (0, 0, 0.5), is forbidden or nearly so: its Kane energy 2|p|²/m is under 0.01 eV. The first transition at that point whose mean Kane energy is 1 eV or more lies 0.85 eV higher.", "The polarisations' onsets lie close together: their spread, from where one reaches 1 per μm to where all do, is 0.08 eV.", "Up to 10 eV, the mean ε₂, smoothed by 0.1 eV, has 7 peaks, of which the lowest in energy and the most prominent are 1.8 at 3.6 eV, 3.7 at 4.2 eV, 3.6 at 6.7 eV and 3.2 at 7.9 eV."]}, "run_times": {"this_property": ["HSE06 single point with band energies (34 atoms, 45 k-points, bands at 8 k-points): 1.7 min on 16 vCPUs (Intel Xeon).", "r²SCAN single point with independent-particle optics (34 atoms, 54 k-points, 225 bands, k·p interpolation between the k-points): 5.2 min on 4 vCPUs (Intel Xeon).", "r²SCAN single point with independent-particle optics (34 atoms, 54 k-points, 1 k-point for the optics, 68 empty bands): 35 s on 16 vCPUs (Intel Xeon).", "Together these used 57 vCPU-minutes."]}}